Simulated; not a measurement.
{"formula": "Tl2CuCdF6", "space_group": "I4/mmm", "property": "refractive index and optical absorption", "method": {"name": "r²SCAN by independent particles, moved to HSE06's gap, without excitons, local fields, phonons or spin–orbit coupling", "program": "dft", "known_error": "We have no test on magnets, and in our tests on 54 other crystals with direct gaps over 1.2 eV, it missed the refractive index measured below the gap by 3% on average."}, "notes": ["The onsets share the error of HSE06's gap. In our tests on 44 magnetic insulators of 3d metals, HSE06 missed the measured gap, mostly an edge of absorption, by 0.7 eV on average, and was usually too wide.", "The remaining notes are on the crystal's structure and ground state.", "r²SCAN can choose the wrong magnetic order, or give one to a crystal that really has none."], "caution": "Some of these results are doubtful; see the notes after them.", "values": {"refractive_index_at_long_wavelengths": 1.72, "electronic_permittivity": 2.96, "refractive_index_at_589_nm": 1.74, "refractive_index_at_589_nm_by_polarisation": {"across c": 1.76, "along c": 1.72}, "birefringence_at_long_wavelengths": 0.036, "birefringence_at_589_nm": 0.039, "abbe_number": 46, "onset_of_direct_absorption_at_1_per_μm_eV": 4.26, "onset_above_band_gap_eV": 0.0, "onset_of_direct_absorption_at_10_per_μm_eV": 5.43, "direct_absorption_at_589_nm_per_μm": 0, "efficiency_of_an_ideal_solar_cell_0.5_μm_thick_by_direct_absorption_percent": 0.0}, "structure": {"cell": {"a": 5.885, "c": 8.966}, "sites": [["Tl", "4d", 0, 0.5, 0.25], ["Cu", "2a", 0, 0, 0], ["Cd", "2b", 0, 0, 0.5], ["F", "4e", 0, 0, 0.2577], ["F", "8h", 0.2303, 0.2303, 0]], "relaxed_in": "r²SCAN", "starting_structure": "a calculated one from the Alexandria database"}, "ground_state": {"method": "r²SCAN", "program": "dft", "energy_above_hull_meV_per_atom": 9, "magnetic_order": "antiferromagnetic"}, "notes_on_the_results": {"notes": ["Every transition is moved up by 2.83 eV, which makes the least direct gap 4.26 eV, as in HSE06. That is also its band gap.", "The transition across r²SCAN's least direct gap is forbidden or nearly so: its Kane energy 2|p|²/m is under 0.01 eV. No transition at that point up to 3.0 eV higher has a mean Kane energy of 1 eV.", "Some polarisation reaches 1 per μm at 4.26 eV, and each has done so by 5.01 eV. But they don't all reach it at once until 5.16 eV. By axis, it is first reached at 4.26 eV across c and 4.27 eV along c.", "Up to 11 eV, the mean ε₂, smoothed by 0.1 eV, has peaks of 0.40 at 4.4 eV, 0.70 at 5.5 eV, 3.7 at 9.9 eV and 4.2 at 10.7 eV.", "The shift exceeds the gap that it corrects, so the strength of the absorption near the edge is uncertain. Where that absorption is strong, the index is uncertain too, even at long wavelengths. In a magnet one shift for all transitions is crude, and those within an ion's own shell, which colour many such crystals, are missing. If p, d or f levels of Tl form a band edge, spin–orbit coupling mixes them, which can brighten a weak or forbidden transition, though not one that parity forbids, and can shrink the spread between polarisations.", "The order of its spins splits polarisations that the given structure makes alike, so the spread of the onsets is unsure, and the birefringence may owe something to that order.", "The remaining notes are on the crystal's structure and ground state.", "Without a U, the gap in r²SCAN of a compound with moments on an open d shell can be several times too narrow."]}, "run_times": {"this_property": ["HSE06 single point (20 atoms, 32 k-points, spin-polarised): 33 s on 16 vCPUs (Intel Xeon).", "r²SCAN single point with independent-particle optics (20 atoms, 216 k-points, 172 bands, k·p interpolation between the k-points, spin-polarised): 2.2 min on 16 vCPUs (Intel Xeon).", "r²SCAN single point with independent-particle optics (20 atoms, 216 k-points, 1 k-point for the optics, 27 empty bands, spin-polarised): 85 s on 16 vCPUs (Intel Xeon).", "Together these used 67 vCPU-minutes."]}}